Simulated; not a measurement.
{"formula": "Li2B4O7", "space_group": "I4_1cd", "property": "the elastic constants, and the bulk, shear and Young's moduli", "method": {"name": "small strains, starting from the crystal as relaxed in r²SCAN+D4", "program": "our DFT code", "run_in": "r²SCAN+D4", "as_run": ["Our DFT code strained the relaxed crystal, in r²SCAN+D4."], "by_quantity": ["bulk modulus: r²SCAN+D4, Hill's mean"], "in_general": "The cell is strained slightly along each independent direction, its atoms are relaxed, and the elastic constants are read from the stresses, in the ground state's own method and magnetic order. The moduli are Hill's means for a dense polycrystal at 0 K. They say how a perfect crystal gives at first, and nothing of when it yields or breaks. Our DFT code, VASP or ABINIT gives the forces and stresses, and our own scripts fit the constants to them. Outside our DFT code they also relax the atoms, and they correct VASP's stress for its cutoff."}, "notes": ["Our DFT code strained the relaxed crystal, in r²SCAN+D4."], "values": {"bulk_modulus_in_GPa": 43, "shear_modulus_in_GPa": 47, "Young's_modulus_in_GPa": 103}, "structure": {"cell": {"a": 9.408, "c": 10.327}, "sites": [["Li", "16b", 0.1522, 0.168, 0], ["B", "16b", 0.0543, 0.1124, 0.7366], ["B", "16b", 0.088, 0.3319, 0.6056], ["O", "8a", 0, 0, 0.1554], ["O", "16b", 0.0558, 0.3427, 0.0855], ["O", "16b", 0.0662, 0.1792, 0.3105], ["O", "16b", 0.1399, 0.2183, 0.6706]], "relaxed_in": "r²SCAN+D4", "starting_structure": "a measured one from the Crystallography Open Database"}, "notes_on_the_results": {"notes": ["Elastic constants in GPa (atoms relaxed under strains of about 1%, x along a and y in the plane of a and b): C₁₁ = 137, C₁₂ = −5.2, C₁₃ = 26.4, C₃₃ = 48.0, C₄₄ = 58.1, C₆₆ = 57.6.", "A polycrystal, by Hill's mean: bulk modulus 43.3 GPa, shear modulus 46.9 GPa, Young's modulus 103 GPa, Poisson's ratio 0.10.", "A scan of these strained cells with the program dftd4 found no sharp step in D4."]}, "run_times": {"this_calculation": ["Our DFT code, r²SCAN+D4 relaxation in a fixed cell for the elastic constants, 5 runs (52 atoms, 45 k-points): from 56 s (3 steps) to 3.4 min (7 steps) on 16 vCPUs, summing to 11 min.", "dftd4, D4 dispersion coefficients under strain (52 atoms): 3 s on 4 vCPUs (AMD EPYC).", "Together these used 2.8 vCPU-hours."]}}